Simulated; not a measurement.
{"property": "core-level binding energies and their shifts (XPS)", "surface": "bare Mo(110)", "species": "SiH2I2 (diiodosilane), after a reaction on the surface. It is split into Si (bonded to the surface's Mo), 2 × H (bonded to the surface's Mo) and 2 × I (bonded to the surface's Mo). Within the adsorbate 2 Si–H and 2 I–Si bonds opened.", "structure_from": "r²SCAN+rVV10 in our DFT code relaxed it, after a search with a learned potential. That search was for the whole adsorbate and met this product on the way, so other products may lie lower, and the barrier to it wasn't calculated. In that functional it lies at -7.30 eV from the clean slab and the free adsorbate.", "series": ["Core levels of the products of the adsorption of the disubstituted silanes, SiH2X2, on bare Mo(110), changing the group X", "Core levels of the products of the adsorption of SiH2I2 on the close-packed faces of bare metals, changing the metal", "Core levels of the products of the adsorption of SiH2I2 on the metals, nitrides and oxides that meet in selective deposition, changing the surface"], "slab": "The slab was cut from the bulk crystal, with 4 atomic layers. The lowest 2 are held at the bulk's places. Here its cell has 64 Mo, Si, 2 H and 2 I in all, on 1.12 nm², which makes 0.89 of the added species per nm².", "definition": "A binding energy is the energy that takes one electron out of that atom's core shell, with the other electrons relaxed and the nuclei held, as in the main line of an X-ray photoelectron spectrum (XPS). It counts from the Fermi level. For a shift from a gas, the clean face's work function is added. A shift is this line less the other, so that a positive one is a higher binding energy. Its initial-state part is the change in the depth of the shell's Kohn–Sham level without a hole, and its final-state part is the rest, which is negative where the hole is better screened. Satellites, multiplets and vibrations are left out.", "method": "Plane-wave PAW DFT in VASP 6.6.1, in r²SCAN, RPBE and PBEsol, all on that one structure, with a cutoff of 450 eV, real-space projectors, Gaussian smearing of 0.15 eV, a Γ-centred 3×3 mesh, and the Coulomb kernel cut off across the vacuum. The PAW files are Mo_sv, Si_GW, H and I. Each energy is the difference of two self-consistent total energies, with and without the hole (ΔSCF). The hole is spherical and has no spin, and the rest of the core is frozen. The runs have no spin. The electron goes to the Fermi level. Our own classical correction, for a charge and its mirror image with the calculated dipole, takes out the repulsion of the hole's periodic images. Charges are Bader's, from critic2, and count the hole's own. They're only a rough guide to a shift, since a hole makes its atom's basin swell, and the border between two atoms of one element moves easily. So a species' gain of Bader electrons overstates what the hole draws from the slab, most of all where its atom is bonded to the surface. A bond here is a distance within about 0.4 Å of the sum of two covalent radii. For H that is 0.3 Å, so a line's fragment may be named without an H that bridges to the surface.", "scale": "The calculation gives only differences, so each functional is made to match one measured line of each element, which no shift depends on: Si 2p3/2 at 107.1 eV in SiH4 gas (our estimate from the 107.3 eV that Ozaki et al., 2016 give for Si 2p, which we take for the doublet's centre); I 3d5/2 at 627.56 eV in HI gas (as given by Beach, 1985); Mo 3d5/2 at 227.9 eV from the Fermi level in molybdenum (as given by the X-Ray Data Booklet).", "known_errors": "Our lab check was on faces of metals, clean and with atoms or small molecules. r²SCAN missed 19 measured shifts of the substrate's own top atoms by 0.07 eV on average, or 20% of their mean size (RPBE by 0.06 eV and PBEsol by 0.06 eV), and by 0.1 at most, and had the right sign in 15 of the 15 of 0.2 eV or more. It missed 34 binding energies by 0.20 eV on average, or 0.05% (RPBE by 0.26 eV and PBEsol by 0.27 eV), and by 0.7 at most. In a change of those from one species or surface to another it missed by 0.29 eV, or 23% of the changes' mean size. That met our own marks. It had no case like this one, with such a species on this sort of substrate, so these values' errors may be larger. On the molecules by which we chose the PAW files, r²SCAN's shifts differed on average from those of all-electron PySCF, whose whole core relaxes, by 0.18 eV for Si (7%; 6 molecules; 0.11 eV in the final-state part alone), 0.05 eV for I (1%; 3 molecules; 0.32 eV in the final-state part alone) and 0.17 eV for Mo (3%; 4 molecules; 0.04 eV in the final-state part alone). In tests on Al, Cu or Ru, a line moved by 0.02 eV on average and 0.07 at most with the holes twice as far apart, at the same coverage (6 holes, in PBEsol); by 0.01 eV on average and 0.02 at most with a finer k-mesh (6 holes, in PBEsol); by 0.04 eV on average and 0.14 at most with a cutoff of 600 eV and exact projectors (6 holes, in r²SCAN). At the top of a tall species the holes' distance moved one by 0.11 eV. No thicker slab of a metal was tested. No shift of a surface species from a free molecule was checked against measurements, and such a one also has the error of the face's vacuum level. The lines are for this coverage, and include the field of the species in the other cells. In three PBEsol tests outside metals, a quarter of the coverage moved a line by 0.14 to 0.37 eV, or 14 to 27% of the species' change to the vacuum level. A line also depends on its structure: bonds 0.02 Å shorter moved one molecule's Hf 4f by 0.22 eV.", "substrate": {"about": "Its own lines are of a hole in a supercell of 64 atoms of the bulk crystal, at the slab's calculated lattice. The scales' crystals have lattices of their own, so even a pure metal's line can differ a little from the one that sets its scale.", "binding_energy_eV": {"Mo 3d5/2": {"r²SCAN": 227.9, "RPBE": 227.9, "PBEsol": 227.9}}, "clean_face's_work_function_eV": {"r²SCAN": 4.63, "RPBE": 4.45, "PBEsol": 4.74}, "work_function_with_the_species_in_r²SCAN_eV": 4.33}, "lines": [{"line": "Si 2p3/2", "atom": "Si1", "which_is": "Si, bonded to 4 Mo of the surface", "atoms_like_it_with_itself": 1, "bond_lengths_ang": {"surface Mo": [2.43, 2.43, 2.71, 2.81]}, "height_over_the_clean_face's_outermost_heavy_atom_ang": 1.9, "binding_energy_eV": {"r²SCAN": 98.12, "RPBE": 98.26, "PBEsol": 98.46}, "shifts": [{"from": "free SiH2I2's Si bonded to 2 H and 2 I", "eV": {"r²SCAN": -5.28, "RPBE": -5.14, "PBEsol": -4.77}, "initial-state_part_in_r²SCAN_eV": -1.84, "final-state_part_in_r²SCAN_eV": -3.44}], "in_r²SCAN": {"bader_charge_without_and_with_the_hole_e": [-0.3, -0.78], "species'_gain_of_bader_electrons_with_the_hole": 1.47, "correction_for_the_hole's_images_already_included_eV": 0.0}}, {"line": "I 3d5/2", "atom": "I2", "which_is": "I, bonded to 3 Mo of the surface", "atoms_like_it_with_itself": 2, "bond_lengths_ang": {"surface Mo": [2.83, 2.83, 2.92]}, "height_over_the_clean_face's_outermost_heavy_atom_ang": 2.3, "binding_energy_eV": {"r²SCAN": 620.19, "RPBE": 620.24, "PBEsol": 620.23}, "shifts": [{"from": "free SiH2I2's I bonded to Si", "eV": {"r²SCAN": -1.81, "RPBE": -1.91, "PBEsol": -1.68}, "initial-state_part_in_r²SCAN_eV": 1.09, "final-state_part_in_r²SCAN_eV": -2.9}], "in_r²SCAN": {"bader_charge_without_and_with_the_hole_e": [-0.44, -0.07], "species'_gain_of_bader_electrons_with_the_hole": 0.68, "correction_for_the_hole's_images_already_included_eV": -0.01}}, {"line": "Mo 3d5/2", "atom": "Mo3", "which_is": "surface Mo bonded to H and 10 Mo, and to Si of the species", "atoms_like_it_with_itself": 2, "bond_lengths_ang": {"H": [2.01], "Mo": "2.68 to 3.29", "species Si": [2.43]}, "height_over_the_clean_face's_outermost_heavy_atom_ang": 0.1, "binding_energy_eV": {"r²SCAN": 227.78, "RPBE": 227.76, "PBEsol": 227.74}, "shifts": [{"from": "the substrate's own line", "eV": {"r²SCAN": -0.12, "RPBE": -0.14, "PBEsol": -0.15}, "initial-state_part_in_r²SCAN_eV": -0.09, "final-state_part_in_r²SCAN_eV": -0.03}], "in_r²SCAN": {"bader_charge_without_and_with_the_hole_e": [0.11, -0.37], "correction_for_the_hole's_images_already_included_eV": 0.0}}, {"line": "Mo 3d5/2", "atom": "Mo4", "which_is": "surface Mo bonded to H and 10 Mo", "atoms_like_it_with_itself": 4, "bond_lengths_ang": {"H": [1.93], "Mo": "2.63 to 3.16"}, "height_over_the_clean_face's_outermost_heavy_atom_ang": 0.0, "binding_energy_eV": {"r²SCAN": 227.74, "RPBE": 227.73, "PBEsol": 227.72}, "shifts": [{"from": "the substrate's own line", "eV": {"r²SCAN": -0.16, "RPBE": -0.17, "PBEsol": -0.17}, "initial-state_part_in_r²SCAN_eV": -0.09, "final-state_part_in_r²SCAN_eV": -0.07}], "in_r²SCAN": {"bader_charge_without_and_with_the_hole_e": [0.14, -0.3], "range_of_the_like_atoms'_initial-state_shifts_from_this_one_eV": [0.0, 0.07], "correction_for_the_hole's_images_already_included_eV": 0.0}}, {"line": "Mo 3d5/2", "atom": "Mo5", "which_is": "surface Mo bonded to 10 Mo, and to Si of the species", "atoms_like_it_with_itself": 2, "bond_lengths_ang": {"Mo": "2.71 to 3.22", "species Si": [2.71]}, "height_over_the_clean_face's_outermost_heavy_atom_ang": 0.1, "binding_energy_eV": {"r²SCAN": 227.83, "RPBE": 227.8, "PBEsol": 227.8}, "shifts": [{"from": "the substrate's own line", "eV": {"r²SCAN": -0.07, "RPBE": -0.1, "PBEsol": -0.09}, "initial-state_part_in_r²SCAN_eV": 0.06, "final-state_part_in_r²SCAN_eV": -0.13}], "in_r²SCAN": {"bader_charge_without_and_with_the_hole_e": [0.14, -0.3], "correction_for_the_hole's_images_already_included_eV": 0.0}}, {"line": "Mo 3d5/2", "atom": "Mo6", "which_is": "surface Mo bonded to 10 Mo, and to I of the species", "atoms_like_it_with_itself": 6, "bond_lengths_ang": {"Mo": "2.64 to 3.15", "species I": [2.83]}, "height_over_the_clean_face's_outermost_heavy_atom_ang": 0.0, "binding_energy_eV": {"r²SCAN": 227.65, "RPBE": 227.63, "PBEsol": 227.64}, "shifts": [{"from": "the substrate's own line", "eV": {"r²SCAN": -0.25, "RPBE": -0.26, "PBEsol": -0.26}, "initial-state_part_in_r²SCAN_eV": -0.12, "final-state_part_in_r²SCAN_eV": -0.13}], "in_r²SCAN": {"bader_charge_without_and_with_the_hole_e": [0.06, -0.39], "range_of_the_like_atoms'_initial-state_shifts_from_this_one_eV": [-0.01, 0.1], "correction_for_the_hole's_images_already_included_eV": 0.0}}], "agreement_of_the_functionals": {"shifts_whose_sign_they_agree_on": 5, "shifts_whose_sign_they_disagree_on": 0, "other_shifts_within_0.1_eV_of_zero_in_one_or_more": 1, "their_mean_span": "0.14 eV, or 11% of the shifts' mean size"}, "clean_face's_top_atoms'_binding_energies_in_r²SCAN_eV": ["Mo bonded to 10 Mo, 0.0 Å deep: 227.71", "Mo bonded to 14 Mo, 2.1 Å deep: 228.03"], "structure": {"about": "In Å, with z along the outward normal. The atoms with lines are numbered, and the rest of the species and the slab's nearest atoms follow.", "cell_ang": [[10.891, 0.0, 0.0], [-3.63, 10.268, 0.0], [0.0, 0.0, 19.0]], "atoms": ["Si1 0.00 0.00 0.00", "I2 3.99 -2.82 0.46", "Mo3 0.98 1.32 -1.79", "Mo4 0.06 -3.91 -1.85", "Mo5 -1.72 1.22 -1.71", "Mo6 4.55 -1.28 -1.86", "I -3.86 2.73 0.44", "H -1.26 -3.04 -0.75", "H 2.45 2.21 -0.75", "Mo -0.91 -1.37 -1.79", "Mo -0.86 -5.17 -3.97", "Mo 0.95 -2.60 -3.97", "Mo 3.66 -2.59 -3.98", "Mo 2.73 -3.86 -1.86", "Mo 3.71 1.25 -1.85", "Mo 1.87 2.55 -4.01", "Mo 5.49 -0.03 -4.04", "Mo -2.66 3.81 -1.87", "Mo 0.01 3.84 -1.87", "Mo 1.80 -1.27 -1.74", "Mo 7.27 -1.29 -1.87", "Mo 0.03 -0.02 -3.97", "Mo -2.68 -0.03 -3.97", "Mo -0.86 2.54 -3.97", "Mo -4.48 1.23 -1.87", "Mo -2.71 -3.88 -1.83", "Mo 5.53 -3.91 -1.77", "Mo -5.42 3.84 -1.80", "Mo 2.77 -0.03 -3.97", "Mo 6.38 -2.60 -3.97", "Mo 2.76 3.85 -1.83"]}, "run_times": ["the ground state of a slab in VASP, in PBEsol and then RPBE and then r²SCAN (69 atoms): 2,601 s on 16 vCPUs (AMD EPYC).", "a core hole of a slab in VASP, in PBEsol and then RPBE and then r²SCAN, 6 runs (69 atoms): 2,712 to 4,633 s each on 16 vCPUs (AMD EPYC, Intel Xeon)."]}